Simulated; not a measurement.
{"title": "On fluorinated wurtzite ZnO(10-10), with 11.9 F per nm², Zn(CH₃)₂ hands one CH₃ to one Zn atom, and leaves with one of the surface's halogen atoms", "sort": "barrier of a ligand exchange", "process": "A model of a step in thermal atomic layer etching. Materials and reagents are varied systematically, so this pair needn't be a known or workable etch.", "equation": "F* + Zn(CH₃)₂ → CH₃* + ZnF(CH₃)", "notation": "A star marks what is bound to the surface. Each gas is the one written molecule, though some would condense or form dimers, as those of Al and Ga do strongly.", "surface": "fluorinated wurtzite ZnO(10-10), with 11.9 F per nm². The reacting atom is one of the top Zn atoms, chosen for its bonds to F. It starts with 4 F and 1 O as neighbours, of which no F is terminal. Only paths that hand the ligand to that atom were searched.", "series": [{"series": "On fluorides and fluorinated surfaces, Zn(CH₃)₂ hands one CH₃ to a metal atom, and leaves with one of the surface's halogen atoms", "what_changes": "the surface", "here": "fluorinated wurtzite ZnO(10-10), with 11.9 F per nm²"}, {"series": "On fluorinated wurtzite ZnO(10-10), with 11.9 F per nm², a reagent hands one CH₃ to one Zn atom, and leaves with one of the surface's halogen atoms", "what_changes": "the reagent", "here": "Zn(CH₃)₂"}, {"series": "On fluorinated wurtzite ZnO(10-10), with 11.9 F per nm², ZnL₂ hands one L to one Zn atom, and leaves with one of the surface's halogen atoms", "what_changes": "the ligand L", "here": "CH₃"}], "method": {"slab": "The slab was cut from the bulk crystal, with 4 bilayers, of which the lowest 2 are held. Some of the top layer's O were each exchanged for two F, at places that were sought with the learned potential PET-MAD and ranked in r²SCAN+rVV10. That layer is an oxyfluoride, with about a quarter of the F below the surface. Its back has the same ending, which is held too. For this record DFT relaxed all but the 72 held atoms of the slab's 144 (Zn₆₄O₄₈F₃₂), in a periodic cell of 12.23 by 12.23 Å at 116° (1.34 nm²) that is 30 Å high.", "dft": "Plane-wave PAW DFT, with a cutoff of 570 eV (around which the plane waves fade out), the Γ point alone, Gaussian smearing of 0.02 eV and a dipole correction. Each gas is one molecule in a box, at the same cutoff. Structures were converged on r²SCAN+rVV10's own forces, to 0.03 eV/Å unless a doubt says otherwise, by our optimiser, in which a learned potential only chooses the next point. Each energy is then a single point with a search for lower electronic states, magnetic ones included. The values in HSE06-D3(BJ), rev-vdW-DF2 and RPBE are such single points on r²SCAN+rVV10's structures, and not those methods' own minima or saddles. RPBE has no dispersion term, so can put a state that dispersion binds, as it does a large adsorbed molecule, far too high.", "search": "Paths were searched with the potential PET-MAD (PET-MAD-S 1.6, learned from r²SCAN without spin), with D3(BJ) added. From 32 choices of reacting atoms it relaxed 226 poses with the bonds half made, tried to climb from 42 of them to saddles, and drove the bonds from 20 other starts, and found 36 paths, repeats included. The choices were of these sorts: Zn goes to a bridging F of the same Zn atom; Zn goes to a bridging F that isn't bonded to that Zn atom. 6 of the lowest paths were then tried in DFT. The record gives one that runs downhill from the gas if there is one, and otherwise the lowest, preferring those without side reactions. Each saddle has a negative curvature in DFT, and was followed down on both sides. A lower path, or another reaction altogether, may exist. Any barrier between the gas and the path's start wasn't searched for in DFT. Where a path's products lie above its saddle, it was ranked mostly by their energy in the potential. The potential also searched for deeper bound states, from about 30 starts in which the ligand had already passed. In r²SCAN+rVV10, none had a rise to the products over 0.1 eV above the path's largest. DFT relaxed the adsorbed complex from a given start, which was adapted from a like gas's structure on this face.", "zero_point_terms": "They are harmonic, from the vibrations of 19 atoms at and around the reacting bonds, with all the others held.", "warnings": "The optimiser's points go through the program's interface for dynamics, which can warn of a trajectory's energy whenever the search jumps to an unrelated structure. A real change of electronic state at a given structure shows against its single point, and is then listed as a doubt."}, "known_errors": ["This sort missed our check against the temperatures at which chlorosilanes begin to exchange Cl for F on fluoride powders, which tests only an order. Over 14 cases, the path's highest point over the free reagent in r²SCAN+rVV10 put 16 of 22 like pairs (73%) in the measured order, where the mark was 75% and chance gives 50%. No other reagent or sort of surface was tested. Si(CH₃)₄, which doesn't react, lay above SiCl₄ on 5 of the 5 fluorides that have both values, where the mark was 5 of 6. No single step's measured barrier was found.", "A search with twice the effort and another seed led DFT to a highest saddle or a product over 0.1 eV lower in 8 of 28 repeated cases (by up to 1.19 eV), and to another sort of outcome in 3. On bare oxides alone, it found a lower one in 4 of 7. A finer k-mesh changed 14 cases' energies by 0.003 eV on average (0.4% of their mean size), and by at most 0.01.", "Molecules and crystals passed our check of the changes between like cases, against measured or tabulated enthalpies, which include the vibrations that these energies lack. r²SCAN+rVV10's mean errors, with their shares of the enthalpies' mean size, were 0.17 eV (5%) for 19 sublimations of halides, 0.10 eV (9%) for 13 gaseous dimers and adducts, 0.31 eV (33%) for 9 gas reactions that each exchange two to four F for Cl (half of it from InF₃ alone) and 0.33 eV (35%) for 4 reactions that form gaseous acetylacetonates. In the first two groups its values mostly lie above the enthalpies. On r²SCAN+rVV10's structures the four shares were 4, 8, 50 and 52% in HSE06-D3(BJ); 11, 10, 39 and 46% in rev-vdW-DF2; 43, 42, 41 and 53% in RPBE; 4, 5, 35 and 24% in ωB97M-V.", "Energies are electronic ones, extrapolated to no smearing, with no zero-point, thermal or entropy terms and no spin–orbit coupling. They hold for this slab and coverage, and the slab's size wasn't varied for this case."], "doubts": ["Some of these results are doubtful; see the notes after them."], "reacting_bonds": {"site_and_mechanism": "Zn goes to a bridging F that isn't bonded to that Zn atom", "bonds_to_form": ["C150–Zn131", "Zn145–F124"], "bonds_to_break": ["Zn145–C150"]}, "outcome": "Three saddles were found on the path. The step's largest rise is from intermediate 3 to the products apart.", "values": [{"quantity": "barrier", "definition": "The energy of saddle 1 less that of the adsorbed complex. It's the path's largest rise from a minimum to a later saddle. The path itself starts 0.33 eV above the latter, and no barrier between those two was calculated.", "eV": {"r²SCAN+rVV10": 0.48, "HSE06-D3(BJ)": 0.49, "rev-vdW-DF2": 0.54, "RPBE": 0.81}, "agreement": "The slab's 3 methods with dispersion span 0.06 eV, or 13% of r²SCAN+rVV10's value.", "zero_point_term_to_add_eV": {"r²SCAN+rVV10": -0.01}}, {"quantity": "saddle's energy from the gas", "definition": "The energy of saddle 1 less that of the reactants apart. It's negative where the saddle lies below the gas's level.", "eV": {"r²SCAN+rVV10": -0.46, "HSE06-D3(BJ)": -0.3, "rev-vdW-DF2": -0.12, "RPBE": 0.88}, "agreement": "The slab's 3 methods with dispersion agree on the sign, and span 0.34 eV, or 74% of r²SCAN+rVV10's value. RPBE, without dispersion, has the opposite sign to r²SCAN+rVV10.", "zero_point_term_to_add_eV": {"r²SCAN+rVV10": 0.03}}, {"quantity": "reverse barrier", "definition": "The energy of saddle 1 less that of intermediate 3. It's the largest such rise on the way back from the path's end.", "eV": {"r²SCAN+rVV10": 0.89, "HSE06-D3(BJ)": 0.71, "rev-vdW-DF2": 0.78, "RPBE": 0.51}, "agreement": "The slab's 3 methods with dispersion span 0.18 eV, or 20% of r²SCAN+rVV10's value.", "zero_point_term_to_add_eV": {"r²SCAN+rVV10": -0.01}}, {"quantity": "largest rise", "definition": "Each method's own largest rise from one state to a later one, between the reactants and the products, among the states that it calculated. In r²SCAN+rVV10 it's from intermediate 3 to the products apart.", "eV": {"r²SCAN+rVV10": 1.81, "HSE06-D3(BJ)": 1.47, "rev-vdW-DF2": 1.27, "RPBE": 0.88}, "agreement": "The slab's 3 methods with dispersion span 0.54 eV, or 30% of r²SCAN+rVV10's value.", "zero_point_term_to_add_eV": {"r²SCAN+rVV10": -0.02}}, {"quantity": "adsorption energy", "definition": "The energy of the adsorbed complex less that of the reactants apart. It's negative where the gas binds. That state is a chemically bound adduct, with Zn145–F144 formed. Only places near the reacting sites were searched.", "eV": {"r²SCAN+rVV10": -0.94, "HSE06-D3(BJ)": -0.79, "rev-vdW-DF2": -0.66, "RPBE": 0.07}, "agreement": "The slab's 3 methods with dispersion agree on the sign, and span 0.28 eV, or 30% of r²SCAN+rVV10's value. RPBE, without dispersion, has the opposite sign to r²SCAN+rVV10.", "zero_point_term_to_add_eV": {"r²SCAN+rVV10": 0.04}}, {"quantity": "reaction energy", "definition": "The energy of the products apart less that of the reactants apart. It's negative where the step releases energy. The surface after was relaxed from this path's end, and may not be in its lowest form.", "eV": {"r²SCAN+rVV10": 0.46, "HSE06-D3(BJ)": 0.46, "rev-vdW-DF2": 0.37, "RPBE": 0.57}, "agreement": "The slab's 3 methods with dispersion agree on the sign, and span 0.09 eV, or 20% of r²SCAN+rVV10's value. RPBE, without dispersion, has the same sign as r²SCAN+rVV10.", "zero_point_term_to_add_eV": {"r²SCAN+rVV10": 0.02}}, {"quantity": "reaction energy before anything leaves", "definition": "The energy of the path's end less that of the reactants apart.", "eV": {"r²SCAN+rVV10": -1.21, "HSE06-D3(BJ)": -0.89, "rev-vdW-DF2": -0.73, "RPBE": 0.45}, "agreement": "The slab's 3 methods with dispersion agree on the sign, and span 0.48 eV, or 40% of r²SCAN+rVV10's value. RPBE, without dispersion, has the opposite sign to r²SCAN+rVV10.", "zero_point_term_to_add_eV": {"r²SCAN+rVV10": 0.05}}, {"quantity": "desorption energy of what leaves", "definition": "The energy of the products apart less that of the path's end. It includes the surface's relaxation afterwards, and no barrier to it was searched for.", "eV": {"r²SCAN+rVV10": 1.67, "HSE06-D3(BJ)": 1.36, "rev-vdW-DF2": 1.1, "RPBE": 0.12}, "agreement": "The slab's 3 methods with dispersion agree on the sign, and span 0.57 eV, or 34% of r²SCAN+rVV10's value. RPBE, without dispersion, has the same sign as r²SCAN+rVV10.", "zero_point_term_to_add_eV": {"r²SCAN+rVV10": -0.03}}, {"quantity": "reaction energy once the surface has settled", "definition": "The same equation's energy, with the surface after in the lowest form that a separate search found for the ligand on that atom. It was relaxed by DFT, at a cutoff of 570 eV throughout, and no path to it was calculated. This record's doubts don't cover that form. In that form the metal atom has moved by 4.5 Å, and the value includes that. In that form, 1 of the surface's own O has changed site. That state's energy includes this, on which the methods can differ much.", "eV": {"r²SCAN+rVV10": 0.11, "rev-vdW-DF2": 0.0, "RPBE": 0.0, "HSE06-D3(BJ)": 0.17}, "agreement": "The slab's 3 methods with dispersion span 0.17 eV, or 155% of r²SCAN+rVV10's value."}], "rate_constants": {"about": "log₁₀ of rates in s⁻¹ over one saddle at one site, by harmonic transition-state theory. Each takes its method's energies, and r²SCAN+rVV10's quantum vibrations of the atoms that the zero-point terms cover, with those under 50 cm⁻¹ raised to that. The spread is that of the methods with dispersion. It isn't the whole error, since tunnelling, other paths, anharmonic motion and the other atoms' entropy are left out. None is given where a barrier is too low for the theory, or from a molecule that the method binds by under 3kT. They haven't been checked against measurements, and aren't rates of growth or etching.", "tables": [{"of": "From the gas over saddle 1. It's for a free site and an ideal gas at 1 Torr, and holds while adsorbed molecules mostly desorb again. None is given where they would mostly fill the site. The products lie above this saddle, so the whole step can be far slower.", "rates": [{"celsius": 150, "log10_per_second": {"r²SCAN+rVV10": null, "HSE06-D3(BJ)": 4.1, "rev-vdW-DF2": 1.9, "RPBE": -10.0}}, {"celsius": 250, "log10_per_second": {"r²SCAN+rVV10": null, "HSE06-D3(BJ)": 3.6, "rev-vdW-DF2": 1.8, "RPBE": -7.8}}, {"celsius": 350, "log10_per_second": {"r²SCAN+rVV10": 4.6, "HSE06-D3(BJ)": 3.3, "rev-vdW-DF2": 1.8, "RPBE": -6.3}, "spread_in_decades": 2.8}]}, {"of": "From the adsorbed complex over saddle 1. The molecule can desorb instead, so this doesn't rank gases by how readily they react. The products lie above this saddle, so the whole step can be far slower.", "rates": [{"celsius": 150, "log10_per_second": {"r²SCAN+rVV10": 6.9, "HSE06-D3(BJ)": 6.8, "rev-vdW-DF2": 6.2, "RPBE": null}, "spread_in_decades": 0.7}, {"celsius": 250, "log10_per_second": {"r²SCAN+rVV10": 8.0, "HSE06-D3(BJ)": 7.9, "rev-vdW-DF2": 7.4, "RPBE": null}, "spread_in_decades": 0.6}, {"celsius": 350, "log10_per_second": {"r²SCAN+rVV10": 8.8, "HSE06-D3(BJ)": 8.7, "rev-vdW-DF2": 8.2, "RPBE": null}, "spread_in_decades": 0.6}]}, {"of": "Backwards from intermediate 3 over saddle 1. The molecule can desorb instead, so this doesn't rank gases by how readily they react.", "rates": [{"celsius": 150, "log10_per_second": {"r²SCAN+rVV10": 2.1, "HSE06-D3(BJ)": 4.2, "rev-vdW-DF2": 3.3, "RPBE": 6.6}, "spread_in_decades": 2.1}, {"celsius": 250, "log10_per_second": {"r²SCAN+rVV10": 4.1, "HSE06-D3(BJ)": 5.8, "rev-vdW-DF2": 5.1, "RPBE": 7.7}, "spread_in_decades": 1.7}, {"celsius": 350, "log10_per_second": {"r²SCAN+rVV10": 5.5, "HSE06-D3(BJ)": 6.9, "rev-vdW-DF2": 6.3, "RPBE": 8.5}, "spread_in_decades": 1.4}]}]}, "notes": ["Where two minima follow each other on the path, the saddle between them wasn't located. They can differ in conformation or in bonding."], "states": {"about": "All of these are r²SCAN+rVV10's, unless a key names another method. An atom's number is its place in the cell, and a bonded neighbour is any atom within about 1.3 times the sum of the covalent radii, which at a saddle can be a mere contact. Energies count from the surface before the step, with any arriving gas far away. An imaginary wavenumber is from DFT's curvature along a direction that the optimiser's model gave, so its size is a lower limit. Stiff vibrations are the harmonic ones above 1300 cm⁻¹, of the atoms around the reacting bonds alone. A slab's gap and edges are those of the whole thin slab at its k-points, surface states and underside included, so they aren't the material's own. Where a molecule has no bound empty level, its LUMO is a state of its box. The dipole is the whole cell's, and is positive where its positive end is on top.", "in_order": [{"state": "the surface before the step", "is": "a minimum", "bonded_neighbours_Å": {"F124": "Zn112 1.98, Zn113 2.05, Zn129 2.08", "Zn131": "F139 1.92, F144 1.94, F122 2.08, F107 2.23, O117 2.01"}, "bader_charges_e": {"F124": -0.78, "Zn131": 1.46}, "gap_eV": {"r²SCAN+rVV10": 1.79, "HSE06-D3(BJ)": 3.08}, "band_edges_from_the_vacuum_eV": {"r²SCAN+rVV10": {"highest_filled": -7.93, "lowest_empty": -6.14}, "HSE06-D3(BJ)": {"highest_filled": -8.88, "lowest_empty": -5.8}}, "dipole_e_Å": -0.04}, {"state": "the arriving gas", "is": "a molecule of ZnC₂H₆", "lengths_Å": {"Zn145–C150": 1.91}, "bonded_neighbours_Å": {"Zn145": "C150 1.91, C146 1.91", "C150": "H152 1.09, H151 1.09, H153 1.09, Zn145 1.91"}, "bader_charges_e": {"Zn145": 0.8, "C150": -0.37}, "homo_lumo_gap_eV": {"r²SCAN+rVV10": 5.91, "HSE06-D3(BJ)": 6.18}}, {"state": "the adsorbed complex", "is": "a minimum off the path, the lowest that was found with the gas whole, which may lie at another site", "energy_eV": -0.94, "lengths_Å": {"Zn145–C150": 2.1, "C150–Zn134": 2.07, "Zn145–Zn134": 2.61}, "bonded_neighbours_Å": {"Zn134": "F140 1.95, F143 2.00, O126 1.95, C150 2.07", "Zn145": "C146 1.92, C150 2.10, F144 2.17", "C150": "H151 1.09, H153 1.10, H152 1.10, Zn134 2.07, Zn145 2.10"}, "bader_charges_e": {"Zn134": 1.29, "Zn145": 0.98, "C150": -0.51, "sum over the atoms from the gas": 0.27}, "gap_eV": {"r²SCAN+rVV10": 1.68, "HSE06-D3(BJ)": 2.58}, "dipole_e_Å": 0.66, "other_bonds_since_the_reactants": "O126–Zn133, Zn134–C150 and F144–Zn145 formed, and F105–Zn129 and O118–Zn134 parted"}, {"state": "the path's start", "is": "a minimum", "energy_eV": -0.61, "lengths_Å": {"C150–Zn131": 3.45, "Zn145–F124": 3.58, "Zn145–C150": 1.93}, "bonded_neighbours_Å": {"F124": "Zn112 1.98, Zn113 2.04, Zn129 2.06", "Zn131": "F139 1.91, F144 1.95, F122 2.10, F107 2.25, O117 2.01", "Zn145": "C146 1.92, C150 1.93", "C150": "H152 1.09, H151 1.09, H153 1.09, Zn145 1.93"}, "bader_charges_e": {"F124": -0.79, "Zn131": 1.45, "Zn145": 0.86, "C150": -0.37, "sum over the atoms from the gas": 0.05}, "gap_eV": {"r²SCAN+rVV10": 0.56, "HSE06-D3(BJ)": 1.36}, "dipole_e_Å": 0.07}, {"state": "saddle 1", "is": "a saddle", "energy_eV": -0.46, "lengths_Å": {"C150–Zn131": 2.32, "Zn145–F124": 3.66, "Zn145–C150": 2.0}, "angles_deg": {"Zn145–C150–Zn131": 83, "C150–Zn145–F124": 53}, "imaginary_wavenumber_per_cm": 28, "bonded_neighbours_Å": {"F124": "Zn112 1.98, Zn113 2.04, Zn129 2.06", "Zn131": "F139 1.90, F144 1.98, O117 2.01, C150 2.32", "Zn145": "C146 1.92, C150 2.00", "C150": "H152 1.09, H151 1.09, H153 1.10, Zn145 2.00, Zn131 2.32"}, "bader_charges_e": {"F124": -0.79, "Zn131": 1.37, "Zn145": 0.93, "C150": -0.5}, "gap_eV": {"r²SCAN+rVV10": 1.24, "HSE06-D3(BJ)": 2.08}, "dipole_e_Å": 0.21, "other_bonds_since_the_reactants": "F106–Zn130, F107–Zn131 and F122–Zn131 parted"}, {"state": "intermediate 1", "is": "a minimum", "energy_eV": -0.87, "lengths_Å": {"C150–Zn131": 1.94, "Zn145–F124": 4.28, "Zn145–C150": 4.08}, "bonded_neighbours_Å": {"F124": "Zn112 1.97, Zn129 2.05, Zn113 2.05", "Zn131": "C150 1.94, O117 1.97, F139 2.02", "Zn145": "C146 1.91, O126 1.99, F144 1.99", "C150": "H153 1.09, H152 1.09, H151 1.09, Zn131 1.94"}, "bader_charges_e": {"F124": -0.79, "Zn131": 1.09, "Zn145": 1.06, "C150": -0.34}, "gap_eV": {"r²SCAN+rVV10": 1.31, "HSE06-D3(BJ)": 2.16}, "dipole_e_Å": 0.14, "other_bonds_since_the_reactants": "F106–Zn133, F107–Zn136, F108–Zn134, Zn110–F139, F122–Zn132, O126–Zn145 and F144–Zn145 formed, and F106–Zn130, F107–Zn131, F122–Zn131 and Zn131–F144 parted"}, {"state": "intermediate 2", "is": "a minimum", "energy_eV": -0.87, "lengths_Å": {"C150–Zn131": 1.94, "Zn145–F124": 4.19, "Zn145–C150": 4.01}, "other_bonds_since_the_reactants": "F106–Zn133, F107–Zn136, F108–Zn134, Zn110–F139, F122–Zn132, O126–Zn145 and F144–Zn145 formed, and F106–Zn130, F107–Zn131, F122–Zn131 and Zn131–F144 parted"}, {"state": "saddle 2", "is": "a saddle", "energy_eV": -0.83, "lengths_Å": {"C150–Zn131": 1.93, "Zn145–F124": 4.07, "Zn145–C150": 4.17}, "angles_deg": {"Zn145–C150–Zn131": 74, "C150–Zn145–F124": 44}, "imaginary_wavenumber_per_cm": 40, "bonded_neighbours_Å": {"F124": "Zn112 1.97, Zn129 2.04, Zn113 2.05", "Zn131": "C150 1.93, O117 1.94, F139 2.10", "Zn145": "C146 1.91, O126 1.96, F144 2.03", "C150": "H153 1.09, H152 1.09, H151 1.09, Zn131 1.93"}, "bader_charges_e": {"F124": -0.79, "Zn131": 1.08, "Zn145": 1.06, "C150": -0.33}, "gap_eV": {"r²SCAN+rVV10": 1.23, "HSE06-D3(BJ)": 2.04}, "dipole_e_Å": 0.1, "other_bonds_since_the_reactants": "F106–Zn133, Zn110–F139, F122–Zn132, O126–Zn145 and F144–Zn145 formed, and F106–Zn130, F107–Zn131, F122–Zn131 and Zn131–F144 parted"}, {"state": "intermediate 3", "is": "a minimum", "energy_eV": -1.35, "lengths_Å": {"C150–Zn131": 1.95, "Zn145–F124": 3.94, "Zn145–C150": 5.42}, "bonded_neighbours_Å": {"F124": "Zn112 2.02, Zn129 2.05, Zn113 2.05", "Zn131": "O117 1.89, C150 1.95, F107 2.13", "Zn145": "C146 1.91, O126 1.96, F144 2.02", "C150": "H153 1.09, H151 1.11, H152 1.11, Zn131 1.95, Zn136 2.37"}, "bader_charges_e": {"F124": -0.78, "Zn131": 1.18, "Zn145": 1.06, "C150": -0.38}, "gap_eV": {"r²SCAN+rVV10": 1.59, "HSE06-D3(BJ)": 2.47}, "dipole_e_Å": 0.54, "other_bonds_since_the_reactants": "Zn91–F139, F106–Zn133, O126–Zn145, O128–Zn134, Zn136–C150 and F144–Zn145 formed, and F106–Zn130, O120–Zn136, Zn131–F139 and Zn131–F144 parted"}, {"state": "intermediate 4", "is": "a minimum", "energy_eV": -1.21, "lengths_Å": {"C150–Zn131": 1.93, "Zn145–F124": 4.06, "Zn145–C150": 5.0}, "other_bonds_since_the_reactants": "Zn91–F139, F107–Zn113, Zn112–F139, O126–Zn145 and F144–Zn145 formed, and Zn91–F107, Zn131–F139 and Zn131–F144 parted"}, {"state": "saddle 3", "is": "a saddle", "energy_eV": -0.92, "lengths_Å": {"C150–Zn131": 1.93, "Zn145–F124": 2.48, "Zn145–C150": 4.79}, "angles_deg": {"Zn145–C150–Zn131": 44, "C150–Zn145–F124": 48}, "imaginary_wavenumber_per_cm": 42, "bonded_neighbours_Å": {"F124": "Zn129 1.97, Zn113 2.09", "Zn131": "C150 1.93, O117 1.95, F144 2.16, F107 2.27", "Zn145": "C146 1.92, O126 1.99, F144 2.04", "C150": "H153 1.09, H152 1.10, H151 1.10, Zn131 1.93"}, "bader_charges_e": {"F124": -0.79, "Zn131": 1.11, "Zn145": 1.07, "C150": -0.35}, "gap_eV": {"r²SCAN+rVV10": 1.28, "HSE06-D3(BJ)": 2.11}, "dipole_e_Å": 0.17, "other_bonds_since_the_reactants": "Zn91–F139, F107–Zn113, F108–Zn134, Zn112–F139, O126–Zn145 and F144–Zn145 formed, and Zn91–F107, F105–Zn129, F108–Zn132, Zn112–F124, F122–Zn131 and Zn131–F139 parted"}, {"state": "the path's end", "is": "a minimum", "energy_eV": -1.21, "lengths_Å": {"C150–Zn131": 1.95, "Zn145–F124": 2.05, "Zn145–C150": 4.83}, "bonded_neighbours_Å": {"F124": "Zn145 2.05, Zn131 2.17, Zn129 2.19", "Zn131": "C150 1.95, F144 2.00, F124 2.17, O117 2.03", "Zn145": "C146 1.92, F124 2.05, F144 2.21, O126 2.07", "C150": "H153 1.09, H152 1.10, H151 1.10, Zn131 1.95"}, "bader_charges_e": {"F124": -0.79, "Zn131": 1.14, "Zn145": 1.1, "C150": -0.36}, "gap_eV": {"r²SCAN+rVV10": 1.08, "HSE06-D3(BJ)": 1.87}, "dipole_e_Å": 0.13, "other_bonds_since_the_reactants": "Zn91–F139, F106–Zn133, F107–Zn113, F107–Zn129, F108–Zn134, Zn112–F139, F124–Zn131, O126–Zn145 and 1 more formed, and Zn91–F107, F105–Zn129, F107–Zn131, F108–Zn132, Zn112–F124, F122–Zn131 and Zn131–F139 parted"}, {"state": "the surface after the step", "is": "a minimum", "lengths_Å": {"C150–Zn131": 1.95}, "stiff_vibrations_per_cm": [1475, 1493, 2901, 3004, 3090], "bonded_neighbours_Å": {"Zn131": "C150 1.95, F144 1.96, O117 1.99", "C150": "H153 1.09, H152 1.10, H151 1.11, Zn131 1.95"}, "bader_charges_e": {"Zn131": 1.16, "C150": -0.38}, "gap_eV": {"r²SCAN+rVV10": 1.8, "HSE06-D3(BJ)": 2.97}, "band_edges_from_the_vacuum_eV": {"r²SCAN+rVV10": {"highest_filled": -7.8, "lowest_empty": -6.0}, "HSE06-D3(BJ)": {"highest_filled": -8.64, "lowest_empty": -5.67}}, "dipole_e_Å": 0.06, "other_bonds_since_the_reactants": "Zn91–F139, F107–Zn113, F107–Zn129 and Zn112–F139 formed, and Zn91–F107, F107–Zn131 and Zn131–F139 parted"}, {"state": "the leaving gas", "is": "a molecule of ZnCH₃F", "lengths_Å": {"Zn145–F124": 1.73}, "stiff_vibrations_per_cm": [1451, 1453, 3038, 3124, 3127], "bonded_neighbours_Å": {"F124": "Zn145 1.73", "Zn145": "F124 1.73, C146 1.89"}, "bader_charges_e": {"F124": -0.72, "Zn145": 1.01}, "homo_lumo_gap_eV": {"r²SCAN+rVV10": 6.91, "HSE06-D3(BJ)": 7.41}}]}, "structures": {"about": "Positions in Å of the reacting groups and the atoms that hold them, with the vacuum along +z. The minima and saddles are r²SCAN+rVV10's. The slab is periodic in its plane, so two bonded atoms may be printed a cell apart.", "the path's start": "F107 -1.11 4.78 15.86; Zn112 -2.99 5.44 16.08; Zn113 -0.93 8.27 16.16; O117 0.61 7.12 16.28; F122 1.88 4.48 16.89; F124 -2.61 7.26 16.73; O126 -0.80 9.93 17.02; Zn129 -4.22 8.31 17.46; Zn131 0.19 5.58 17.51; F139 -0.75 4.11 18.27; F144 0.97 6.76 18.85; Zn145 -1.30 8.16 19.94; C146 -0.37 9.80 20.29; H147 0.46 9.98 19.62; H148 -1.05 10.67 20.22; H149 0.02 9.79 21.31; C150 -2.24 6.49 19.77; H151 -2.18 6.00 18.79; H152 -1.87 5.76 20.49; H153 -3.31 6.63 19.96", "saddle 1": "F107 -1.30 4.45 15.90; Zn112 -3.05 5.40 16.03; Zn113 -0.95 8.26 16.13; O117 0.61 7.13 16.35; F122 2.01 4.54 16.96; F124 -2.65 7.25 16.63; O126 -0.75 9.85 17.11; Zn129 -4.22 8.33 17.41; Zn131 0.11 5.94 17.89; F139 -0.43 4.16 18.30; F144 1.35 7.08 18.94; Zn145 -0.60 8.20 19.51; C146 -0.05 9.86 20.29; H147 0.85 10.24 19.80; H148 -0.84 10.62 20.21; H149 0.17 9.72 21.35; C150 -1.65 6.51 19.30; H151 -2.07 5.87 18.52; H152 -1.38 5.86 20.13; H153 -2.54 7.09 19.60", "saddle 2": "F107 -1.48 4.34 15.79; Zn112 -3.05 5.50 16.09; Zn113 -0.94 8.39 16.20; O117 0.53 7.11 16.28; F122 2.76 4.08 17.13; F124 -2.60 7.32 16.71; O126 -0.90 10.06 17.15; Zn129 -4.14 8.42 17.48; Zn131 -0.26 6.04 17.70; F139 0.22 4.01 17.51; F144 0.61 8.24 18.70; Zn145 -0.51 9.90 19.06; C146 -0.61 10.56 20.86; H147 0.37 10.93 21.17; H148 -1.34 11.36 20.92; H149 -0.90 9.74 21.51; C150 -1.50 5.85 19.17; H151 -2.31 5.16 18.95; H152 -0.93 5.46 20.02; H153 -1.93 6.81 19.46", "saddle 3": "F107 -1.42 6.43 15.91; Zn112 -2.94 5.35 16.02; Zn113 -0.96 8.41 16.20; O117 0.83 7.44 16.26; F122 2.46 4.20 17.00; F124 -2.07 7.89 17.88; O126 -0.74 10.09 17.20; Zn129 -3.91 8.59 17.79; Zn131 0.10 6.21 17.58; F139 -1.37 3.89 15.91; F144 0.68 7.90 18.79; Zn145 -0.59 9.47 19.08; C146 -0.91 10.09 20.87; H147 0.04 10.17 21.41; H148 -1.41 11.05 20.85; H149 -1.55 9.37 21.38; C150 -0.48 4.70 18.63; H151 -1.55 4.51 18.43; H152 0.14 3.81 18.45; H153 -0.41 4.91 19.70", "the path's end": "F107 -2.77 7.32 16.28; Zn112 -2.98 5.41 15.98; Zn113 -1.02 8.42 16.17; O117 0.56 7.28 16.33; F122 2.50 4.18 17.04; F124 -1.67 7.86 18.40; O126 -0.76 10.05 17.17; Zn129 -3.67 8.47 17.76; Zn131 -0.14 6.37 18.01; F139 -1.30 4.27 15.91; F144 0.87 7.84 18.91; Zn145 -0.62 9.45 19.15; C146 -0.31 10.47 20.75; H147 0.75 10.47 20.98; H148 -0.65 11.50 20.61; H149 -0.86 10.03 21.58; C150 -0.72 4.64 18.69; H151 -1.77 4.48 18.36; H152 0.00 3.89 18.34; H153 -0.74 4.59 19.78"}, "notes_on_the_results": {"doubts": ["By saddle 2, F106–Zn130 parted too. The equation doesn't show that, and the energies include it.", "By saddle 3, F108–Zn132 parted too. The equation doesn't show that, and the energies include it.", "In intermediate 1 the ligand has already passed, and Zn145 has bonded to F144 in place of F124. The path then goes on to the named atom, and any saddle on that stretch may not be needed.", "The barrier counts from a state in which one of the gas's ligands is also bonded to another metal atom than the reacting one, and so includes its release from there.", "In the adsorbed complex, from which the barrier counts, the gas is bonded to Zn134 and F144 and not to the reacting site. In r²SCAN+rVV10 0.33 eV of that value is its move from there to the path's start.", "This path leaves the surface 0.35 eV above its lowest form, so its reaction energy, and any rise to its products, overstate what the exchange has to cost once the metal atom can move.", "In the adsorbed complex, from which the barrier counts, a CH₃ bridges to Zn134, which has moved 1.9 Å from its site and let go of O118. "]}, "run_times": ["search for a molecule's low forms with the learned potential OrbMol-v2, 2 runs (6 to 9 atoms): 13 to 14 s each on 8 vCPUs (AMD EPYC, Intel Xeon).", "search for the step's paths with the learned potential PET-MAD and D3(BJ) (153 atoms): 12,297 s on 16 vCPUs (AMD EPYC).", "r²SCAN+rVV10 relaxation, with the learned potential PET-MAD choosing the steps, 16 runs (144 to 153 atoms): 44 to 300 s each on 16 vCPUs (AMD EPYC, AMD EPYC 9755, Intel Xeon).", "r²SCAN+rVV10 single point, with a search for lower electronic states, 25 runs (144 to 153 atoms): 73 to 419 s each on 16 vCPUs (AMD EPYC, AMD EPYC 9755, Intel Xeon).", "r²SCAN+rVV10 relaxation of a molecule in the DFT code, with the learned potential PET-MAD choosing the steps, 3 runs (6 to 9 atoms): 24 to 36 s each on 8 vCPUs (AMD EPYC).", "r²SCAN+rVV10 single point of a molecule in the DFT code, with a search for lower electronic states, 5 runs (6 to 9 atoms): 26 to 43 s each on 8 vCPUs (AMD EPYC).", "r²SCAN+rVV10 search for saddles and their ends in the DFT code, with the learned potential PET-MAD choosing the steps (153 atoms): 4,888 s on 16 vCPUs (AMD EPYC).", "rev-vdW-DF2 single point of a molecule in the DFT code, with a search for lower electronic states, 4 runs (6 to 9 atoms): 17 to 29 s each on 8 vCPUs (AMD EPYC, Intel Xeon).", "RPBE single point of a molecule in the DFT code, with a search for lower electronic states, 4 runs (6 to 9 atoms): 11 to 16 s each on 8 vCPUs (AMD EPYC).", "HSE06-D3(BJ) single point of a molecule in the DFT code, with a search for lower electronic states, 4 runs (6 to 9 atoms): 28 to 40 s each on 8 vCPUs (AMD EPYC).", "rev-vdW-DF2 single point, with a search for lower electronic states, 4 runs (144 to 153 atoms): 48 to 201 s each on 16 vCPUs (AMD EPYC, AMD EPYC 9755).", "RPBE single point, with a search for lower electronic states, 4 runs (144 to 153 atoms): 33 to 124 s each on 16 vCPUs (AMD EPYC, AMD EPYC 9755).", "HSE06-D3(BJ) single point, with a search for lower electronic states, 3 runs (144 to 153 atoms): 15 to 26 s each on one H100.", "rev-vdW-DF2 single points on 8 structures in the DFT code, with a search for lower electronic states (153 atoms): 714 s on 16 vCPUs (AMD EPYC).", "RPBE single points on 8 structures in the DFT code, with a search for lower electronic states (153 atoms): 599 s on 16 vCPUs (Intel Xeon).", "HSE06-D3(BJ) single points on 8 structures in the DFT code, with a search for lower electronic states (153 atoms): 127 s on one H200.", "r²SCAN+rVV10 force constants by finite differences in the DFT code, 10 runs (144 to 153 atoms): 522 to 3,028 s each on 16 vCPUs (AMD EPYC, AMD EPYC 9755, Intel Xeon).", "r²SCAN+rVV10 force constants by finite differences in the DFT code, 2 runs (6 to 9 atoms): 199 to 254 s each on 8 vCPUs (AMD EPYC, Intel Xeon).", "search for bound states with the learned potential PET-MAD and D3(BJ) (153 atoms): 373 s on 16 vCPUs (AMD EPYC).", "search for low forms with the learned potential PET-MAD and D3(BJ), 4 runs (141 to 147 atoms): 1,595 to 4,819 s each on 16 vCPUs (AMD EPYC).", "search for low forms with the learned potential PET-MAD and D3(BJ) (144 atoms): 1,918 s on 32 vCPUs (AMD EPYC).", "HSE06-D3(BJ) single point, with a search for lower electronic states (144 atoms): 15 s on one H200.", "ωB97M-V single point, with a search for lower electronic states (144 atoms): 29 s on one H200.", "r²SCAN+rVV10 relaxation of a molecule in the DFT code, with the learned potential OrbMol-v2 choosing the steps, 2 runs (6 to 9 atoms): 19 to 20 s each on 16 vCPUs (AMD EPYC).", "a run of the DFT code that needed more memory, 2 runs (6 to 9 atoms): 49 to 50 s each on 8 vCPUs (AMD EPYC).", "ωB97M-V single point of a molecule in the DFT code, with a search for lower electronic states, 2 runs (6 to 9 atoms): 17 to 18 s each on one H200."]}